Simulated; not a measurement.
{"formula": "Hf4FeP", "space_group": "P4/mcc", "property": "orbital make-up of the electronic states", "method": {"name": "r²SCAN, with Löwdin's projections of the states", "program": "our DFT code", "known_error": "In our tests on 61 crystals, our DFT code and VASP agreed within 0.05 eV on a centre and 1 point on a share nine times in ten, but another choice of orbitals often changes a share by 10 to 60% of itself, and typically moves a centre by 0.1 eV, or by 0.3 for an early metal's d and 0.7 for a metal's p."}, "notes": ["Our DFT code projects the states on free atoms' orbitals, made orthogonal by Löwdin's method, and our own script averages over energy, so counts and shares are approximate.", "A shell's centre is the mean energy of the middle 80% of its filled states, over all its element's atoms, and its marks are the means around their 10% and 90% points. Its count includes its share of the bonds, so a formally empty shell has one too.", "Energies are from the Fermi level, and states are counted down to −12 eV, or −17 for Hf 5d and P 3p. A shell may have gaps between its marks, so its centre is a mean and needn't be a level. Weight in a distant band can pull a mark far out, and the centre too.", "Densities of states are of both spins, and are converged to about 5%, except beside narrow peaks and in dips. Those at the Fermi level are averaged over about 0.1 eV, so beside a steep edge they take in its tail.", "The rest of the states lies in shells that aren't named, such as most elements' outer s, or in no orbital, as between the atoms. Most metals' empty p shells aren't projected on, so their neighbours' counts and shares take in part of that weight.", "These states are calculated without spin–orbit coupling, which would split Hf 5d.", "The remaining notes are on the crystal's structure and ground state.", "r²SCAN puts the magnetic metals Cr, Fe and Co too low in energy beside many of their compounds, so one that has been made can seem unstable, most of all where that element is among its competing phases.", "r²SCAN can give a metal moments that are too large, or that the real one lacks, and can choose the wrong order."], "values": {"filled_shells": {"Hf 5d": {"electrons_per_atom": 3.1, "centre_eV": -1.92, "lower_mark_eV": -5.0, "upper_mark_eV": -0.4}, "Fe 3d": {"electrons_per_atom": 6.8, "centre_eV": -2.36, "lower_mark_eV": -3.5, "upper_mark_eV": -0.7}, "P 3p": {"electrons_per_atom": 3.6, "centre_eV": -4.63, "lower_mark_eV": -7.4, "upper_mark_eV": -1.9}}, "states_at_the_fermi_level_per_eV_per_atom": 0.69, "mean_states_per_eV_per_atom_in_ranges_from_the_fermi_level": {"−1.5 to 0 eV": 0.92, "−0.3 to 0 eV": 0.65, "0 to 0.3 eV": 0.89, "0 to 1.5 eV": 0.79}, "shares_at_the_fermi_level_percent": {"Hf 5d": 69, "Fe 3d": 16, "P 3p": 3, "the rest": 12}, "states_at_the_fermi_level_per_eV_per_atom_of_its_element": {"Hf 5d": 0.71, "Fe 3d": 0.68, "P 3p": 0.12}}, "structure": {"cell": {"a": 6.405, "c": 5.277}, "sites": [["Hf", "8m", 0.1599, 0.3358, 0], ["Fe", "2a", 0, 0, 0.25], ["P", "2c", 0.5, 0.5, 0.25]], "relaxed_in": "r²SCAN", "starting_structure": "a calculated one from the Materials Project"}, "ground_state": {"method": "r²SCAN", "program": "our DFT code", "energy_above_hull_meV_per_atom": 120, "magnetic_order": "ferromagnetic"}, "notes_on_the_results": {"notes": ["Within 1.5 eV of the Fermi level the density of states, per eV and atom and averaged over about 0.1 eV, is highest (1.23) at −0.70 eV. Within 1.5 eV of the Fermi level it is lowest (0.60) at −0.10 eV."]}, "run_times": {"this_property": ["Our DFT code, r²SCAN single point with density of states (12 atoms, 252 k-points, 1,300-point k-mesh for the density of states, spin-polarised): 73 s on 16 vCPUs (AMD EPYC)."]}}